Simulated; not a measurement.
{"formula": "PdBi2", "space_group": "C2/m", "property": "relaxed structure and formation energy", "method": {"name": "r²SCAN", "program": "dft", "known_error": "On compounds other than oxides and halides in our tests, it missed measured formation enthalpies by 0.06 eV per atom and volumes by 1.6% on average."}, "notes": ["A learned potential took the relaxation's first steps, and DFT finished it. No distortion of lower symmetry was looked for, except any that an order of spins or orbitals brings, so the crystal may be unstable against one.", "The values with spin–orbit coupling rest on a further run, with no atom moved. All the others leave it out. In our tests on four compounds of Pb, formation energies lay 0.12 eV per atom below measured enthalpies on average without the coupling, and 0.03 below with it.", "The hull is built from a list of measured and predicted phases of these elements, in the same method. Most of those were relaxed by a learned potential and then loosely by DFT, which in a few left the potential's cell as it was.", "In our tests the cohesive energies of 22 transition metals missed by 0.4 eV per atom on average, and a compound carries its elements' errors in proportion.", "Without spin–orbit coupling, which lowers free atoms of Tl, Pb, Bi and Po, the cohesive energy is too high.", "The states at the Fermi level are averaged over about 0.1 eV.", "A label such as Bi1 counts that element's sites, in the structure's order.", "A real form can lie above another if it is made at high pressure or temperature. DFT can also misrank two forms, as r²SCAN puts rutile above anatase, and hcp Co above bcc."], "values": {"formation_energy_eV_per_atom": -0.196, "energy_above_hull_meV_per_atom": 18, "cohesive_energy_eV_per_atom": 3.08, "band_gap_eV": 0.0, "states_at_fermi_level_per_eV_per_atom": 0.36, "unenhanced_sommerfeld_coefficient_mJ_per_K2_per_mol_of_atoms": 0.86, "density_g_per_cm3": 11.31, "volume_Å3_per_atom": 25.67, "magnetic_order": "none", "formation_energy_with_spin_orbit_eV_per_atom": -0.156, "band_gap_with_spin_orbit_eV": 0.0, "states_at_fermi_level_with_spin_orbit_per_eV_per_atom": 0.38, "dimensions_of_bonding": 3, "is_polar": false, "nearest_neighbours_Å": {"Pd–Bi": 2.86}, "neighbours": {"Pd": "7 Bi at 2.86 to 3.05 Å and 2 Pd at 2.88 Å", "Bi1": "4 Pd (2 at 2.86, 1 at 2.87 and 1 at 3.05 Å)", "Bi2": "3 Pd (2 at 2.86 and 1 at 2.99 Å) and 1 Bi at 3.33 Å"}, "lowest_mixture_of_other_formulas": [{"formula": "PdBi", "space_group": "P6_3/mmc", "share_of_atoms": 0.667, "formation_energy_eV_per_atom": -0.298, "structure_is_from": "the Materials Project"}, {"formula": "Bi", "share_of_atoms": 0.333}], "energy_above_that_mixture_meV_per_atom": 3}, "measured": ["Measured at an unlisted temperature: a = 12.740 Å, b = 4.250 Å, c = 5.665 Å and β = 102.58° (Soviet Journal of Experimental and Theoretical Physics 5, 1064, 1957; COD 9012855). The relaxed volume is 2.9% larger. In the measured cell, the relaxed fractional coordinates put every atom within 0.09 Å of its measured place.", "The measured electron–phonon coupling is 0.54, by McMillan's formula from the critical temperature, on a single crystal (Das et al., arXiv:2202.10859, 2022).", "The measured superconducting critical temperature is 1.7 K (quoted by Das et al., arXiv:2202.10859, 2022).", "The measured Sommerfeld coefficient is 3.6 mJ/K² per mole of formula units, from the heat capacity, on a single crystal (Das et al., arXiv:2202.10859, 2022).", "Measured: Sommerfeld coefficient 1.2 mJ/(K² mol of atoms) (from the heat capacity, on a single crystal).", "Measured: band gap 0 eV (α, a metal, no gap).", "Measured: density 11.65 g/cm³ (α, X-ray density).", "Measured: density 11.5 g/cm³ (froodite, synthetic, measured).", "Measured: volume 24.95 Å³/atom (diffraction)."], "structure": {"cell": {"a": 12.876, "b": 4.298, "c": 5.719, "beta": 103.32}, "sites": [["Pd", "4i", 0.2221, 0, 0.33], ["Bi", "4i", 0.1607, 0, 0.8147], ["Bi", "4i", 0.427, 0, 0.7055]], "relaxed_in": "r²SCAN", "before_relaxation": {"source": "a measured one from the Crystallography Open Database", "space_group": "C2/m", "cell": {"a": 12.74, "b": 4.25, "c": 5.665, "beta": 102.58}, "sites": [["Pd", "4i", 0.226, 0, 0.32], ["Bi", "4i", 0.156, 0, 0.821], ["Bi", "4i", 0.424, 0, 0.704]]}}, "notes_on_the_results": {"notes": ["The formation energy is relative to fcc Pd (ferromagnetic in r²SCAN, unlike the real metal; the moments lower it by about 10 meV per atom) and rhombohedral Bi.", "The crystal lies 18 meV per atom above another structure of this formula, one from Alexandria in space group Fm-3m. That structure has a formation energy of −0.214 eV per atom and 26.4 Å³ per atom, and is listed with 3 atoms in its primitive cell. On its own mesh of k-points, that structure's gap is zero in r²SCAN.", "The relaxed crystal is itself among the listed phases, one from the Materials Project, and the Materials Project or the COD lists a sample in its space group.", "No lower state came from starting with parallel spins."]}, "run_times": {"relaxation_and_ground_state": ["r²SCAN single point, 5 runs (6 atoms): from 6 s (243 k-points, light settings) to 28 s (243 k-points, spin-polarised, light settings) on 4 vCPUs (AMD EPYC), summing to 74 s.", "r²SCAN relaxation (6 atoms, 270 k-points, 8 steps): 42 s on 16 vCPUs (AMD EPYC).", "r²SCAN single point with band energies (6 atoms, 315 k-points, bands at 396 k-points): 11 s on 16 vCPUs (AMD EPYC).", "r²SCAN single point with density of states (6 atoms, 135 k-points, 1,080-point k-mesh for the density of states): 5 s on 16 vCPUs (AMD EPYC).", "r²SCAN+SOC single point with density of states (6 atoms, 135 k-points, 1,080-point k-mesh for the density of states): 2.4 min on 16 vCPUs (AMD EPYC).", "Together these used 59 vCPU-minutes."]}}